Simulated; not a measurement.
{"formula": "Y3Cu3Sb4", "space_group": "I-43d", "property": "electronic permittivity and Born charges", "method": {"name": "HSE06 perturbation theory, with the ions held, on the structure from r²SCAN", "program": "dft", "known_error": "In our tests of HSE06 on 19 crystals without moments, the electronic permittivity was typically 2% from the measured one, and at worst 35% too low."}, "notes": ["The structure's stability wasn't tested in HSE06.", "The values leave out spin–orbit coupling."], "caution": "Some of these results are doubtful; see the notes after them.", "structure": {"cell": {"a": 9.569}, "sites": [["Y", "12a", 0.375, 0, 0.25], ["Cu", "12b", 0.875, 0, 0.25], ["Sb", "16c", 0.0782, 0.0782, 0.0782]], "relaxed_in": "r²SCAN", "starting_structure": "a calculated one from the Materials Project"}, "values": {"electronic_permittivity": null, "refractive_index": null, "principal_refractive_indices": null, "birefringence": null, "reflectance_below_the_gap": null, "electronic_polarisability_Å3_per_formula_unit": null, "electronic_permittivity_tensor": null, "born_charges_e": null}, "ground_state": {"method": "r²SCAN", "program": "dft", "energy_above_hull_meV_per_atom": 8, "magnetic_order": "none"}, "notes_on_the_results": {"notes": ["The numbers that follow are only as calculated, and are too unsure to count as results. The response to a field didn't converge with the k-points of our usual mesh, and no finer one was run.", "Electronic permittivity ε∞, with the ions held: 18.58. Well below the gap and above the vibrations, the mean gives a refractive index of 4.311.", "Born charges in e, as means over directions: Y +3.53 (principal values +3.25, +3.25 and +4.08), Cu −0.53 (principal values −0.68, −0.68 and −0.23), Sb −2.24 (principal values −2.51, −2.11 and −2.11).", "Where the gap without exact exchange is narrow or closed, as it is here, HSE06's electronic permittivity can be far off.", "The remaining notes are on the crystal's structure and ground state.", "In r²SCAN, a gap as narrow as this crystal's is often half the real one, or less."]}, "run_times": {"this_property": ["HSE06 single point (20 atoms, 3×3×3 k-mesh): 29 s on 16 vCPUs (AMD EPYC).", "HSE06 DFPT permittivity and Born charges with their ground state (20 atoms, 3×3×3 k-mesh): 14 min on 32 vCPUs (Intel Xeon).", "Together these used 7.4 vCPU-hours."]}}